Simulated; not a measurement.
{"formula": "ScNbAs", "space_group": "Pnma", "property": "orbital make-up of the electronic states", "method": {"name": "r²SCAN, with Löwdin's projections of the states", "program": "our DFT code", "known_error": "In our tests on 61 crystals, our DFT code and VASP agreed within 0.05 eV on a centre and 1 point on a share nine times in ten, but another choice of orbitals often changes a share by 10 to 60% of itself, and typically moves a centre by 0.1 eV, or by 0.3 for an early metal's d and 0.7 for a metal's p."}, "notes": ["Our DFT code projects the states on free atoms' orbitals, made orthogonal by Löwdin's method, and our own script averages over energy, so counts and shares are approximate.", "A shell's centre is the mean energy of the middle 80% of its filled states, over all its element's atoms, and its marks are the means around their 10% and 90% points. Its count includes its share of the bonds, so a formally empty shell has one too.", "Energies are from the Fermi level, and states are counted down to −17 eV. A shell may have gaps between its marks, so its centre is a mean and needn't be a level. Weight in a distant band can pull a mark far out, and the centre too.", "Densities of states are of both spins, and are converged to about 5%, except beside narrow peaks and in dips. Those at the Fermi level are averaged over about 0.1 eV, so beside a steep edge they take in its tail.", "The rest of the states lies in shells that aren't named, such as most elements' outer s, or in no orbital, as between the atoms. Most metals' empty p shells aren't projected on, so their neighbours' counts and shares take in part of that weight.", "The d shell of Sc is wide enough to take in part of the neighbours' states, so its weight in the filled states and at the Fermi level can be too high."], "values": {"filled_shells": {"Sc 3d": {"electrons_per_atom": 1.9, "centre_eV": -1.76, "lower_mark_eV": -5.9, "upper_mark_eV": -0.3}, "Nb 4d": {"electrons_per_atom": 4.4, "centre_eV": -1.99, "lower_mark_eV": -5.5, "upper_mark_eV": -0.5}, "As 4s": {"electrons_per_atom": 1.5, "centre_eV": -11.78, "lower_mark_eV": -12.3, "upper_mark_eV": -10.1}, "As 4p": {"electrons_per_atom": 3.8, "centre_eV": -3.96, "lower_mark_eV": -5.3, "upper_mark_eV": -2.1}}, "states_at_the_fermi_level_per_eV_per_atom": 0.41, "mean_states_per_eV_per_atom_in_ranges_from_the_fermi_level": {"−1.5 to 0 eV": 0.93, "−0.3 to 0 eV": 0.47, "0 to 0.3 eV": 0.37, "0 to 1.5 eV": 0.45}, "shares_at_the_fermi_level_percent": {"Nb 4d": 46, "Sc 3d": 41, "As 4p": 4, "the rest": 8}, "states_at_the_fermi_level_per_eV_per_atom_of_its_element": {"Sc 3d": 0.51, "Nb 4d": 0.57, "As 4s": 0.006, "As 4p": 0.055}}, "structure": {"cell": {"a": 7.059, "b": 3.654, "c": 8.52}, "sites": [["Sc", "4c", 0.0462, 0.25, 0.1625], ["Nb", "4c", 0.1287, 0.25, 0.5551], ["As", "4c", 0.2512, 0.25, 0.8556]], "relaxed_in": "r²SCAN", "starting_structure": "a calculated one from the Alexandria database"}, "ground_state": {"method": "r²SCAN", "program": "our DFT code", "energy_above_hull_meV_per_atom": 60, "magnetic_order": "none"}, "notes_on_the_results": {"notes": ["Within 1.5 eV of the Fermi level the density of states, per eV and atom and averaged over about 0.1 eV, is highest (1.40) at −1.35 eV. It stays above half of that from −1.78 to −0.48 eV, which reaches beyond those 1.5 eV. Within 1.5 eV of the Fermi level it is lowest (0.29) at +0.55 eV."]}, "run_times": {"this_property": ["Our DFT code, r²SCAN single point with density of states (12 atoms, 200 k-points, 1,440-point k-mesh for the density of states): 57 s on 16 vCPUs (Intel Xeon)."]}}